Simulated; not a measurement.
{"formula": "Ag2RhBr6", "space_group": "P-31m", "property": "electric field gradients and quadrupole couplings", "method": {"name": "r²SCAN+rVV10", "program": "dft", "known_error": "In our tests on 74 crystals, none a known magnet or with a U, 83 quadrupole couplings lay typically 10% from the measured ones, but small ones can be far off, and in four salts with nearly degenerate d orbitals Fe's Mössbauer splittings were mostly 1.6 to 3 times too large."}, "notes": ["The gradients are for atoms at rest. Vzz is the tensor's principal value of largest size. A coupling is the size of eQVzz/h, for the isotope's tabulated quadrupole moment Q (Stone, IAEA, INDC(NDS)-0833, 2021).", "The gradients are those of the magnetic state, whose order, uneven filling of the orbitals or slight distortion can give a site a gradient or an asymmetry that the structure's symmetry forbids. Where it makes a site's atoms differ, the largest is given. An NQR line leaves out the hyperfine field of that order, which would split it.", "The remaining notes are on the crystal's structure and ground state.", "Without a U, r²SCAN+rVV10 can turn an insulating oxide or halide with moments into a metal.", "r²SCAN+rVV10 can give a metal moments that are too large, or that the real one lacks, and can choose the wrong order."], "caution": "Some of these results are doubtful; see the notes after them.", "values": {"sites": {"Ag": {"Vzz_1e21_V_per_m2": 1.33, "asymmetry": 0.0}, "Rh": {"Vzz_1e21_V_per_m2": 1.73, "asymmetry": 0.0}, "Br": {"Vzz_1e21_V_per_m2": 28.9, "asymmetry": 0.13, "Vzz_axis": "towards a neighbouring Rh", "isotope": "79Br", "quadrupole_coupling_size_MHz": 216, "highest_NQR_line_MHz": 108}}}, "structure": {"cell": {"a": 6.761, "c": 6.028}, "sites": [["Ag", "2c", "1/3", "2/3", 0], ["Rh", "1a", 0, 0, 0], ["Br", "6k", 0.2984, 0, 0.2417]], "relaxed_in": "r²SCAN+rVV10", "starting_structure": "a calculated one, made by putting other elements into a structure from the Materials Project or the Crystallography Open Database and relaxing it with the learned potential PET-OMat"}, "ground_state": {"method": "r²SCAN+rVV10", "program": "dft", "energy_above_hull_meV_per_atom": 26, "magnetic_order": "ferromagnetic", "kind_of_order_is_decided_in_this_method": false}, "notes_on_the_results": {"notes": ["Among the atoms of Br, Vzz lies along 3 different directions.", "By Löwdin's projections, Br's p orbital along the axis of Vzz holds 1.59 electrons, and the two across it 1.86 each on average. These counts move charge from anions to cations, so they compare only between sites with like neighbours, and to about 0.03 electron. In our tests such counts followed large changes of a gradient, but not always those of about 10%.", "At Ag and Rh, a coarser mesh of k-points may change the gradient by up to a quarter, or by 0.04 × 10²¹ V/m² where it is small.", "The remaining notes are on the crystal's structure and ground state.", "The magnetic order is undecided, since the lowest states are too close to rank with confidence."]}, "run_times": {"this_property": ["r²SCAN+rVV10 single point with electric field gradients, 2 runs (9 atoms, spin-polarised): 40 s (1,100 k-points) and 52 s (2,016 k-points) on 16 vCPUs.", "r²SCAN+rVV10 single point (9 atoms, 8×8×8 k-mesh, spin-polarised): 38 s on 16 vCPUs (Intel Xeon).", "Together these used 35 vCPU-minutes."]}}